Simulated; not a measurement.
{"formula": "BaAc2H8", "space_group": "Immm", "property": "band gap", "method": {"name": "HSE06, without phonons or spin–orbit coupling, but for the values that name the coupling", "program": "dft", "known_error": "In our tests on 150 semiconductors to which it gave 1 to 4 eV, HSE06 missed the measured gap by 0.3 eV on average, and was up to about 1 eV too narrow in ionic ones."}, "notes": ["HSE06's band edges were sought on its k-mesh, at points where the ground state's bands lie at or near their edges, and where its own levels pointed to a narrower gap. So a place that symmetry doesn't fix is usually taken from those bands, and is only rough.", "The change that spin–orbit coupling makes to the gap is from HSE06 made self-consistent with it.", "Coordinates of k are in the reciprocal axes of the conventional cell."], "structure": {"cell": {"a": 4.181, "b": 6.014, "c": 12.553}, "sites": [["Ba", "2a", 0, 0, 0], ["Ac", "4i", 0, 0, 0.3206], ["H", "4h", 0, 0.2055, 0.5], ["H", "4j", 0.5, 0, 0.1764], ["H", "8l", 0, 0.2751, 0.1614]], "relaxed_in": "r²SCAN", "starting_structure": "a calculated one from the Alexandria database"}, "values": {"band_gap_eV": 2.53, "gap_type": "indirect", "valence_top_at": "near k = (0, 0.18, 1)", "conduction_bottom_at": "near k = (0.43, 0, 1)", "least_direct_gap_eV": 3.57, "least_direct_gap_at": "near k = (0, 0.32, 0.74)", "band_gap_with_spin_orbit_eV": 2.52, "least_direct_gap_with_spin_orbit_eV": 3.55}, "ground_state": {"method": "r²SCAN", "program": "dft", "energy_above_hull_meV_per_atom": 0, "band_gap_eV": 2.11, "band_gap_with_spin_orbit_eV": 2.11, "magnetic_order": "none"}, "run_times": {"this_property": ["HSE06 single point with band energies, 2 runs (11 atoms): 10 s (32 k-points, bands at 3 k-points) and 14 s (72 k-points, bands at 5 k-points) on 16 vCPUs (AMD EPYC).", "HSE06+SOC single point with band energies (11 atoms, 32 k-points, bands at 3 k-points): 4.1 min on 32 vCPUs (AMD EPYC).", "Together these used 2.3 vCPU-hours."]}}